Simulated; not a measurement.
{"what": "The passage of one Cd atom through monolayer 1H-WSe₂ with two Se vacancies, one in each face and as close as they can be.", "series": ["Metals through monolayer 1H-WSe₂ with two Se vacancies, one in each face and as close as they can be (the metal changes)", "Cd through openings in monolayer 1H-WSe₂ (the opening changes)", "Cd through sheets with two chalcogen vacancies, one in each face and as close as they can be (the sheet changes)"], "method": "Plane-wave PAW DFT in our DFT code, with a smooth cutoff about 450 eV, Gaussian smearing of 0.01 eV, a dipole correction and a search for lower electronic states at each minimum and top. Structures, and every value that names no other method, are from r²SCAN+rVV10 on Γ alone, at its own lattice constant. The values of HSE06+rVV10, rev-vdW-DF2, RPBE are single points at those structures, and not their own minima or saddles. HSE06's rVV10 has our DFT code's own fitted damping. RPBE has no dispersion. Each value under energies includes the change that r²SCAN+rVV10 gave on a Γ-centred 3×3 k-mesh. The periodic cell is neutral, with one guest, and the sheet free-standing, with no substrate, metal film or field. Energies are static, with no zero-point or thermal terms, and with collinear spin and no spin–orbit coupling.", "search": "The learned potential PET-MAD-S 1.6 proposed the structures: it dropped the atom on up to ten spots of each face (or of one, where they're alike) and put it at 16 random places in the sheet, all within 2.5 Å of the defect's middle, and relaxed 10 ways through, of which 1 had its minima relaxed in DFT. The minima and tops given here were then relaxed in r²SCAN+rVV10, with every atom free and the cell fixed, the tops by a climbing elastic band. The atom was also dropped into the widest channel in r²SCAN+rVV10 itself. The path is the lowest over all those hops, which may be joined through copies by symmetry. Hops that looked far lower than the highest weren't climbed. No path was tried on which the atom stays behind in place of one of the sheet's, so a lower route may exist.", "lab_check": "The barriers are unchecked, as we found no measured one for a metal's passage through a known opening. Against related measurements, mostly on supported sheets or bulk crystals, r²SCAN+rVV10 missed two of our marks. Taking a top under the free atom's energy plus 0.3 eV as passable, it gave 4 of 5 reported outcomes (3 of them inferred with DFT's help), but not the only one that was blocked, Au at bilayer silica. For K on graphene it gave a binding 46% (0.46 eV) stronger, and a height just over 7% lower, than those on graphite, against marks of 25% and 7%. It met our marks on 6 bond lengths in graphene's holes (1.2% off on average; 4 are EXAFS fits of N-doped carbon powders) and on adatoms' sites and magnetism (5 of 6 right, but not Co's site).", "known_errors": "The search can miss a lower path or minimum. A second one, with other random starts and twice the effort, moved 5 of 58 random cases' barriers by over 0.1 eV: one down by 0.4 eV (53%), and four up by 8 to 14%. Another learned potential led DFT to a barrier over 0.1 eV lower in 2 of 27 (by 4 to 5%), and to such a deeper minimum in 1 of 28 (by 7% of its binding). Cells about twice as large moved 10 barriers by 0.05 eV on average (1.5% of their mean, but 45% of the smallest), and their binding energies by up to 7%, though the cases that depend most on the k-mesh weren't among them. In 4 cases VASP, on the same structures, differed by up to 0.02 eV in the barrier (at most 8%) and up to 0.13 eV in the binding energy (29% of that one).", "definitions": "A minimum counts if the guest has pulled none of the sheet's atoms from its place and lies within 3.3 Å of the defect's axis, or else only where no other was found. A landing is the lowest such one that an atom dropped from that side relaxed into, which can lie within the sheet, or at which the proposed paths stopped at over 2.2 Å from the middle on that side, if the way from there has the same top. A barrier is the path's top over that landing, so it leaves out the energy to get away again afterwards. The binding energy is the free atom's and the empty sheet's, less that of the deepest minimum that counts, which needn't lie on the path. A height is over the sheet's middle plane, as that lies about the atom. The solid metal is hcp Cd.", "empty_sheet": {"cell": "W27Se52", "unstrained_lattice_constant_A": 3.299, "faces_are_alike": true, "widest_straight_channel_radius_to_the_nuclei_A": 1.79, "cell_moment_muB": {"r²SCAN+rVV10": 0.0, "HSE06+rVV10": 0.0, "rev-vdW-DF2": 0.0, "RPBE": 0.0}, "highest_filled_and_lowest_empty_level_from_the_upper_vacuum_eV": {"r²SCAN+rVV10": [-5.39, -4.09], "HSE06+rVV10": [-5.62, -3.93]}, "about": "This is the lowest form that was found from starts near the plain cut. One whose atoms have hopped to other sites could be lower.", "largest_move_as_the_opening_relaxed_A": 0.29}, "free_atom_moment_muB": {"r²SCAN+rVV10": 0.0, "HSE06+rVV10": 0.0, "rev-vdW-DF2": 0.0, "RPBE": 0.0}, "energies": {"barrier_from_above_eV": {"r²SCAN+rVV10": 2.77, "HSE06+rVV10": 2.43, "rev-vdW-DF2": 3.19, "RPBE": 3.78}, "binding_energy_eV": {"r²SCAN+rVV10": 0.36, "HSE06+rVV10": 0.38, "rev-vdW-DF2": 0.25, "RPBE": -0.18}, "top_over_the_free_atom_eV": {"r²SCAN+rVV10": 2.41, "HSE06+rVV10": 2.05, "rev-vdW-DF2": 2.95, "RPBE": 3.96}, "deepest_minimum_over_the_solid_metal_eV": {"r²SCAN+rVV10": 0.97}, "top_over_the_solid_metal_eV": {"r²SCAN+rVV10": 3.74}, "deepest_minimum_over_an_adatom_on_the_perfect_sheet_eV": {"r²SCAN+rVV10": -0.13, "HSE06+rVV10": -0.13, "rev-vdW-DF2": -0.09, "RPBE": 0.04}, "top_over_an_adatom_on_the_perfect_sheet_eV": {"r²SCAN+rVV10": 2.63, "HSE06+rVV10": 2.3, "rev-vdW-DF2": 3.11, "RPBE": 3.81}}, "agreement": {"barrier_from_above": "The 4 functionals span 1.35 eV (49% of r²SCAN+rVV10's value), and agree on the sign.", "binding_energy": "The 4 functionals span 0.56 eV (156% of r²SCAN+rVV10's value), and differ in sign.", "top_over_the_free_atom": "The 4 functionals span 1.91 eV (79% of r²SCAN+rVV10's value), and agree on the sign."}, "rates": {"about": "log₁₀ of the passages a second of an atom at the upper landing, by Arrhenius's law with an assumed, and not calculated, attempt frequency of 10¹³ per second. It leaves out getting away on the far side, and the atom's leaving by easier ways.", "at_100_C": {"r²SCAN+rVV10": -24.4, "HSE06+rVV10": -19.8, "rev-vdW-DF2": -30.1, "RPBE": -38.1, "spread_in_decades": 18.2}, "at_400_C": {"r²SCAN+rVV10": -7.7, "HSE06+rVV10": -5.2, "rev-vdW-DF2": -10.9, "RPBE": -15.3, "spread_in_decades": 10.1}}, "landing_from_above": {"height_A": 3.78, "nearest_neighbours_A": {"Se": [3.8, 3.8, 3.81, 3.81, 3.81, 3.81], "W": [4.12, 4.12, 4.12]}, "guest_hirshfeld_moment_muB": 0.0, "guest_bader_charge_e": 0.04, "largest_move_of_a_sheet_atom_A": 0.01, "cell_moment_muB": {"r²SCAN+rVV10": 0.0, "HSE06+rVV10": 0.0, "rev-vdW-DF2": 0.0, "RPBE": 0.0}, "highest_filled_and_lowest_empty_level_from_the_upper_vacuum_eV": {"r²SCAN+rVV10": [-5.33, -4.18], "HSE06+rVV10": [-5.49, -4.0]}}, "top_of_the_path": {"height_A": 0.0, "nearest_neighbours_A": {"W": [2.57, 2.6, 2.66, 3.16]}, "guest_hirshfeld_moment_muB": 0.0, "guest_bader_charge_e": 0.05, "sheet_bonds_opened": ["W–W from 2.80 to 5.09 Å", "W–W from 2.80 to 4.81 Å"], "sheet_bonds_made": ["Se–W from 4.40 to 2.65 Å", "Se–W from 4.40 to 2.66 Å"], "largest_move_of_a_sheet_atom_A": 1.87, "cell_moment_muB": {"r²SCAN+rVV10": 0.0, "HSE06+rVV10": 0.0, "rev-vdW-DF2": 0.0, "RPBE": 0.0}, "highest_filled_and_lowest_empty_level_from_the_upper_vacuum_eV": {"r²SCAN+rVV10": [-4.91, -4.24], "HSE06+rVV10": [-5.19, -4.2]}, "energy_of_bending_the_sheet_alone_eV": 4.36}, "path": {"about": "From above to below, in r²SCAN+rVV10, without the finer mesh. Energies count from the landing from above, and the images' include the smearing's entropy.", "steps": [{"minimum_eV": 0.0, "height_A": 3.78, "nearest_neighbours_A": {"Se": [3.8, 3.8, 3.81, 3.81, 3.81, 3.81], "W": [4.12, 4.12, 4.12]}}, {"hop": "climbed", "top_eV": 2.72, "images_height_A": [3.78, 2.66, 1.77, 1.33, 0.0, -1.29, -1.76, -2.31, -3.78], "images_eV": [0.0, 0.43, 2.11, 2.34, 2.72, 2.34, 2.24, 0.41, 0.0], "images_cell_moment_muB": [0, 0, 0, 0, 0, 0, 0, 0, 0]}, {"minimum_eV": 0.0, "height_A": -3.78, "nearest_neighbours_A": {"Se": [3.8, 3.8, 3.81, 3.81, 3.81, 3.81], "W": [4.12, 4.12, 4.12]}}], "crosses_this_far_from_the_axis_A": 1.0}, "structures": {"about": "Cartesian positions in Å, from r²SCAN+rVV10, of the guest and of 24 of the sheet's atoms about its way.", "cell": [[14.846, 8.572, 0.0], [-14.846, 8.572, 0.0], [0.0, 0.0, 17.0]], "empty": ["W 3.25 -1.87 0.00", "W 1.40 0.81 0.00", "Se 3.16 0.02 1.65", "Se 3.16 0.02 -1.65", "W 4.89 0.95 0.00", "W -1.40 0.81 0.00", "W -3.27 3.76 0.00", "Se -1.59 2.73 1.65", "Se -1.59 2.73 -1.65", "W 0.00 3.75 0.00", "Se 1.59 2.73 1.65", "Se 1.59 2.73 -1.65", "W 3.27 3.76 0.00", "Se 4.93 2.85 1.66", "Se 4.93 2.85 -1.66", "W -3.25 -1.87 0.00", "Se -1.56 -2.74 1.65", "Se -1.56 -2.74 -1.65", "W 1.62 -4.71 0.00", "W 0.00 -1.62 0.00", "Se 1.56 -2.74 1.65", "Se 1.56 -2.74 -1.65", "Se -3.16 0.02 1.65", "Se -3.16 0.02 -1.65"], "landing_from_above": ["Cd 0.00 0.00 3.78", "W 3.24 -1.87 0.00", "W 1.40 0.81 -0.01", "Se 3.16 0.02 1.65", "Se 3.16 0.02 -1.66", "W 4.89 0.95 0.00", "W -1.40 0.81 -0.01", "W -3.27 3.76 0.00", "Se -1.60 2.72 1.65", "Se -1.59 2.73 -1.66", "W 0.00 3.75 0.00", "Se 1.60 2.72 1.65", "Se 1.59 2.73 -1.66", "W 3.27 3.76 0.00", "Se 4.93 2.85 1.66", "Se 4.93 2.85 -1.66", "W -3.24 -1.87 0.00", "Se -1.56 -2.74 1.65", "Se -1.56 -2.74 -1.66", "W 1.62 -4.71 0.00", "W 0.00 -1.62 -0.01", "Se 1.56 -2.74 1.65", "Se 1.56 -2.75 -1.66", "Se -3.16 0.02 1.65", "Se -3.16 0.02 -1.66"], "top_of_the_path": ["Cd 0.66 0.72 0.00", "W 3.31 -1.85 0.00", "W 3.10 1.61 0.00", "Se 3.61 -0.09 1.76", "Se 3.61 -0.09 -1.76", "W 5.40 0.65 0.00", "W -1.91 0.68 0.00", "W -3.30 3.72 0.00", "Se -1.68 2.67 1.65", "Se -1.68 2.67 -1.65", "W -0.10 3.79 0.00", "Se 1.63 2.89 1.67", "Se 1.63 2.89 -1.67", "W 3.20 4.15 0.00", "Se 4.87 2.78 1.59", "Se 4.87 2.78 -1.59", "W -3.43 -1.94 0.00", "Se -1.76 -2.79 1.71", "Se -1.76 -2.79 -1.71", "W 1.58 -4.61 0.00", "W -0.37 -1.74 0.00", "Se 1.48 -2.61 1.62", "Se 1.48 -2.61 -1.62", "Se -3.44 -0.10 1.74", "Se -3.44 -0.10 -1.74"]}, "run_times": ["relaxation with r²SCAN+rVV10 in our DFT code (3 atoms): 8 s on 8 vCPUs (AMD EPYC).", "starting structures, relaxed by the learned potential PET-MAD-S 1.6 (79 atoms): 44 s on 4 vCPUs (AMD EPYC).", "r²SCAN+rVV10 relaxations in our DFT code, with searches for lower electronic states, 18 runs (79 to 80 atoms): 139 to 1,828 s each on 16 vCPUs (AMD EPYC, Intel Xeon, Intel Xeon 6975P-C).", "a search for resting places and paths, by the learned potential PET-MAD-S 1.6 (80 atoms): 725 s on 8 vCPUs (Intel Xeon).", "r²SCAN+rVV10 climbing elastic band in our DFT code, with a search for lower electronic states at its top (80 atoms): 1,649 s on 16 vCPUs (Intel Xeon).", "single points in our DFT code, with searches for lower electronic states, by r²SCAN+rVV10, rev-vdW-DF2, RPBE, 4 runs (1 to 80 atoms): 18 to 2,738 s each on 16 vCPUs (AMD EPYC, AMD EPYC 9755, Intel Xeon).", "HSE06+rVV10 single point in our DFT code, started from r²SCAN+rVV10's, with searches for lower electronic states, 2 runs (80 atoms): 2,925 to 4,043 s each on 16 vCPUs (Intel Xeon).", "single points in our DFT code, with searches for lower electronic states, by r²SCAN+rVV10 (79 atoms): 685 s on 16 vCPUs (Intel Xeon).", "HSE06+rVV10 single point in our DFT code, started from r²SCAN+rVV10's, with searches for lower electronic states, 2 runs (1 to 79 atoms): 13 to 45 s each on one H200.", "r²SCAN+rVV10 relaxation of the solid metal in our DFT code (2 atoms): 8 s on 8 vCPUs (AMD EPYC)."]}